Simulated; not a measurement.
{"formula": "Ba6SeS3Br2", "space_group": "C2/m", "property": "electric field gradients and quadrupole couplings", "method": {"name": "r²SCAN+rVV10", "program": "dft", "known_error": "In our tests on 74 crystals, 83 quadrupole couplings of various elements lay typically 10% from the measured ones, and within 25% four times in five, though small ones can be far off."}, "notes": ["The gradients are for atoms at rest. Vzz is the tensor's principal value of largest size. A coupling is the size of eQVzz/h, for the isotope's tabulated quadrupole moment Q (Stone, IAEA, INDC(NDS)-0833, 2021). A site's number counts its element's sites in the structure's order."], "caution": "Some of these results are doubtful; see the notes after them.", "values": {"sites": {"Ba1": {"Vzz_1e21_V_per_m2": -5.17, "asymmetry": 0.28, "isotope": "137Ba", "quadrupole_coupling_size_MHz": 29.5, "highest_NQR_line_MHz": 14.9}, "Ba2": {"Vzz_1e21_V_per_m2": -5.14, "asymmetry": 0.29, "isotope": "137Ba", "quadrupole_coupling_size_MHz": 29.3, "highest_NQR_line_MHz": 14.9}, "Se": {"Vzz_1e21_V_per_m2": -1.47, "asymmetry": 0.06}, "S1": {"Vzz_1e21_V_per_m2": 0.88, "asymmetry": 0.2, "isotope": "33S", "quadrupole_coupling_size_MHz": 1.48, "highest_NQR_line_MHz": 0.745}, "S2": {"Vzz_1e21_V_per_m2": 0.51, "asymmetry": 0.7, "isotope": "33S", "quadrupole_coupling_size_MHz": 0.857, "highest_NQR_line_MHz": 0.462}, "Br": {"Vzz_1e21_V_per_m2": 0.45, "asymmetry": 0.08, "Vzz_axis": "at 51° to its shortest bond (to Ba)", "isotope": "79Br", "quadrupole_coupling_size_MHz": 3.37, "highest_NQR_line_MHz": 1.69}}}, "structure": {"cell": {"a": 7.881, "b": 13.648, "c": 7.972, "beta": 109.18}, "sites": [["Ba", "4i", 0.2347, 0, 0.7305], ["Ba", "8j", 0.2475, 0.3376, 0.7297], ["Se", "2a", 0, 0, 0], ["S", "2d", 0, 0.5, 0.5], ["S", "4h", 0, 0.1683, 0.5], ["Br", "4g", 0, 0.3334, 0]], "relaxed_in": "r²SCAN+rVV10", "starting_structure": "a calculated one from the Alexandria database"}, "ground_state": {"method": "r²SCAN+rVV10", "program": "dft", "energy_above_hull_meV_per_atom": 0, "magnetic_order": "none"}, "notes_on_the_results": {"notes": ["At Br, a coarser mesh of k-points changes the gradient by 11%.", "By Löwdin's projections, Br's p orbital along the axis of Vzz holds 1.78 electrons, and the two across it 1.79 each on average. These counts move charge from anions to cations, so they compare only between sites with like neighbours, and to about 0.03 electron. In our tests an imbalance of under 0.2 electron followed the gradient poorly.", "At Ba1, Ba2, Se, S1 and S2, a coarser mesh of k-points may change the gradient by up to a quarter, or by 0.04 × 10²¹ V/m² where it is small."]}, "run_times": {"this_property": ["r²SCAN+rVV10 single point with electric field gradients, 2 runs (12 atoms): 11 s (240 k-points) and 42 s (8×8×8 k-mesh) on 16 vCPUs.", "r²SCAN+rVV10 single point (12 atoms, 240 k-points): 34 s on 16 vCPUs (Intel Xeon).", "Together these used 23 vCPU-minutes."]}}